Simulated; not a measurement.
{"formula": "RbCdInCl6", "space_group": "P312", "property": "refractive index and optical absorption", "method": {"name": "r²SCAN+rVV10 by independent particles, moved to HSE06's gap, without excitons, local fields, phonons or spin–orbit coupling", "program": "dft", "known_error": "In our tests on 54 crystals with direct gaps over 1.2 eV, it missed the refractive index measured below the gap by 3% on average, while Abbe numbers were about a quarter too high, and absorption near the edge was often only half the measured."}, "notes": ["The onsets rest on HSE06's gap, which is too narrow in such halides, and leave out excitons, which lower a real edge and so take back part of that error. In our tests on five, that gap lay from 1.5 eV under the measured edge of absorption to 0.3 above it.", "The remaining notes are on the crystal's structure and ground state.", "The gap of a halide in r²SCAN+rVV10 is typically 25 to 35% too narrow, by our tests."], "structure": {"cell": {"a": 6.677, "c": 7.128}, "sites": [["Rb", "1a", 0, 0, 0], ["Cd", "1d", "1/3", "2/3", 0.5], ["In", "1f", "2/3", "1/3", 0.5], ["Cl", "6l", 0.3749, 0.0111, 0.7067]], "relaxed_in": "r²SCAN+rVV10", "starting_structure": "a calculated one from the Alexandria database"}, "values": {"refractive_index_at_long_wavelengths": 1.69, "electronic_permittivity": 2.85, "refractive_index_at_589_nm": 1.71, "refractive_index_at_589_nm_by_polarisation": {"across c": 1.72, "along c": 1.71}, "birefringence_at_long_wavelengths": 0.011, "birefringence_at_589_nm": 0.013, "abbe_number": 39, "onset_of_direct_absorption_at_1_per_μm_eV": 5.36, "onset_above_band_gap_eV": 0.31, "onset_of_direct_absorption_at_10_per_μm_eV": 5.77, "direct_absorption_at_589_nm_per_μm": 0, "efficiency_of_an_ideal_solar_cell_0.5_μm_thick_by_direct_absorption_percent": 0.0}, "ground_state": {"method": "r²SCAN+rVV10", "program": "dft", "energy_above_hull_meV_per_atom": 15, "magnetic_order": "none"}, "notes_on_the_results": {"notes": ["Every transition is moved up by 0.81 eV, which makes the least direct gap 5.07 eV, as in HSE06. That is also its band gap, to within 0.02 eV.", "The transition across r²SCAN+rVV10's least direct gap, at Γ, is weak: its Kane energy 2|p|²/m is 0.20 eV, as a mean over polarisations (0.30 across c and 0.00 along c). That is summed over the 2 transitions within about 0.03 eV of the lowest. The first transition at that point whose mean Kane energy is 1 eV or more lies 0.29 eV higher.", "Some polarisation reaches 1 per μm at 5.33 eV, and at 5.52 eV all of them do, a spread of 0.19 eV. By axis, it is first reached at 5.33 eV across c and 5.52 eV along c.", "Up to 12 eV, the mean ε₂, smoothed by 0.1 eV, has 5 peaks, of which the lowest in energy and the most prominent are 1.2 at 6.0 eV, 1.8 at 7.0 eV, 3.9 at 7.8 eV and 4.3 at 9.0 eV."]}, "run_times": {"this_property": ["HSE06 single point with band energies (9 atoms, 3×3×3 k-mesh, bands at 7 k-points): 24 s on 16 vCPUs (Intel Xeon).", "r²SCAN+rVV10 single point with independent-particle optics (9 atoms, 81 k-points, 91 bands, k·p interpolation between the k-points): 32 s on 4 vCPUs (AMD EPYC).", "r²SCAN+rVV10 single point with independent-particle optics (9 atoms, 81 k-points, 1 k-point for the optics, 24 empty bands): 19 s on 4 vCPUs (AMD EPYC).", "Together these used 9.8 vCPU-minutes."]}}